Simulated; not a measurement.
{"formula": "RbNaTl2I4", "space_group": "P2/m", "property": "effective masses", "method": {"name": "r²SCAN+rVV10 without spin–orbit coupling or phonons, as the bare bands' conductivity masses, averaged over each edge's carriers at 300 K", "program": "The DFT code and BoltzTraP2 26.3.1", "known_error": "Without spin–orbit coupling, masses in compounds of Tl, Pb, Bi, Po or At can be far off, and in our tests on two lead chalcogenides were about four times the measured ones or more."}, "notes": ["A carrier's mass is the harmonic mean over directions.", "The distance to the next band is the least at one k-point, among the states within 0.1 eV of the edge.", "Spin–orbit coupling on its heavy atoms can change the masses markedly.", "Coordinates of k are in the reciprocal axes of the conventional cell.", "The remaining notes are on the crystal's structure and ground state.", "Without spin–orbit coupling, the gap in r²SCAN+rVV10 of a halide of Tl or Pb is typically about 10% too narrow.", "With spin–orbit coupling a gap in r²SCAN+rVV10 is usually too narrow, so it needn't be nearer the real one than the gap without."], "values": {"electron_mass_mₑ": 0.46, "electron_masses_by_direction_mₑ": {"at 5° from a": 0.35, "along b": 0.4, "at 5° from the normal to the ab plane": 0.8}, "electron_density_of_states_mass_mₑ": 0.52, "effective_density_of_conduction_states_at_300_K_per_cm3": 9.5e+18, "conduction_bottom_at": "zone-boundary point k = (0, 0, 0.5)", "distance_to_the_next_conduction_band_eV": 0.37, "hole_mass_mₑ": 1.1, "hole_masses_by_direction_mₑ": {"at 8° from the normal to the ab plane": 0.66, "at 8° from a": 1.4, "along b": 1.7}, "hole_density_of_states_mass_mₑ": 1.0, "effective_density_of_valence_states_at_300_K_per_cm3": 2.7e+19, "valence_top_at": "zone-boundary point k = (0, 0, 0.5)", "distance_to_the_next_valence_band_eV": 0.43}, "structure": {"cell": {"a": 8.498, "b": 4.867, "c": 8.533, "beta": 109.01}, "sites": [["Rb", "1a", 0, 0, 0], ["Na", "1e", 0.5, 0.5, 0], ["Tl", "1f", 0, 0.5, 0.5], ["Tl", "1g", 0.5, 0, 0.5], ["I", "2m", 0.2696, 0, 0.7631], ["I", "2n", 0.2663, 0.5, 0.2471]], "relaxed_in": "r²SCAN+rVV10", "starting_structure": "a calculated one from the Alexandria database"}, "ground_state": {"method": "r²SCAN+rVV10", "program": "dft", "energy_above_hull_meV_per_atom": 37, "magnetic_order": "none"}, "run_times": {"this_property": ["r²SCAN+rVV10 single point with band energies (8 atoms, 32 k-points, bands at 46 k-points): 31 s on 4 vCPUs (Intel Xeon).", "r²SCAN+rVV10 single point with band energies, 5 runs (8 atoms, 32 k-points): from 11 s (bands at 205 k-points) to 30 s (bands at 320 k-points) on 16 vCPUs (Intel Xeon), summing to 82 s.", "BoltzTraP2, band interpolation and Boltzmann transport (8 atoms, 4 bands, 744 irreducible k-points): 19 s on 4 vCPUs (AMD EPYC).", "Together these used 25 vCPU-minutes."]}}